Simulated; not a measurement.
{"material": "amorphous Y₀.₆Be₀.₄O₁.₃ on 4H-SiC", "family": "amorphous insulators on GaN and silicon carbide", "design": {"channel": "4H-SiC", "host": "Y", "guest": "Be", "share": 0.4, "nitrogen": 0}, "what": "one periodic stack of amorphous Y₀.₆Be₀.₄O₁.₃ and 4H-SiC(0001), with two interfaces", "formula": "Be19Y28C120H24O73Si120", "method": "Quenched from the melt with the learned potential PET-MAD, and partly relaxed in r²SCAN with the channel's inner planes held. The barriers use this stack's line-up, HSE06 edges for the channel, and dielectric-dependent PBE0 edges for the vibrating glass. The channel is two mirrored halves, whose backs are capped with hydrogen and face each other across a gap.", "check_against_measurements": {"summary": "Barriers for holes were compared with 18 photoemission values from three groups, mostly of simple oxides on GaN. A change of insulator within one group's values was 0.63 eV off, against 1.03 eV for predicting no change, but among the metal oxides alone it was hardly better than predicting no change. Barriers for electrons failed the same check (1.6 eV off, no better than no change), and oxynitrides, the interface's own dipole and the other properties are unchecked.", "properties": {"barrier for holes": {"bar": "missed, with an error in a change of 0.63 eV, where 0.5 was allowed and predicting no change gives 1.03", "least_change_taken_as_resolved": "0.65 eV"}}, "failed": {"barrier for electrons": "an error in a change of 1.63 eV, against a bar of 0.50 and 1.60 for predicting no change"}}, "known_limit": "Against 12 measured cases on GaN and SiC, ten of this method's conduction edges were within about 0.8 eV, as often high as low. MgO's was about 3 eV too low, and that of an oxide of Al and Ti 1.5 eV too high. So a change in the barrier for electrons between insulators was no better than predicting none.", "caveats": ["By our own rule, a cell is partly crystallised if its cations' strongest Bragg peak is over half a perfect crystal's. Glassy ones have 0.15 to 0.4 of it, and some lie between.", "The hybrid's gaps of these glasses can miss those of real films by about 2 eV either way. Silica's is 9.9 eV against a measured 8.9 (Afanas'ev and Stesmans, 2000), and MgO's barriers on GaN are 2.3 eV for holes and 0.1 for electrons, against a measured 1.2 and 2.8 (Supardan and colleagues, 2019)."], "quench_ps": 13.8, "partly_crystallised": false, "strongest_bragg_peak_of_the_cations": 0.211, "barriers_ev": {"electrons": 1.243, "holes": 1.965}, "r2scan_gap_at_one_k_point_ev": 2.769, "largest_force_left_ev_angstrom": 0.037, "structure_from_learned_potential": {"lattice_angstrom": [[9.228, 5.328, 0.0], [-9.228, 5.328, 0.0], [0.0, 0.0, 44.777]], "sites_fractional": [["Si", 0.0014, 0.502, 0.6133], ["Si", 0.1755, 0.8395, 0.6131], ["Si", 0.0061, 0.0073, 0.6131], ["Si", 0.1711, 0.3383, 0.6104], ["Si", 0.3385, 0.6693, 0.6109], ["Si", 0.3368, 0.169, 0.6108], ["Si", 0.497, 0.4966, 0.6131], ["Si", 0.6655, 0.8345, 0.6121], ["Si", 0.5027, 0.0079, 0.6106], ["Si", 0.6686, 0.3353, 0.6101], ["Si", 0.8332, 0.6674, 0.6134], ["Si", 0.8284, 0.1676, 0.6123], ["C", 0.1693, 0.6687, 0.5992], ["C", 0.3354, 0.0034, 0.5968], ["C", 0.1707, 0.1709, 0.5978], ["C", 0.3367, 0.5036, 0.597], ["C", 0.5017, 0.8384, 0.5981], ["C", 0.5017, 0.3358, 0.5974], ["C", 0.6652, 0.6664, 0.5993], ["C", 0.8342, 0.0016, 0.5991], ["C", 0.6678, 0.1691, 0.5962], ["C", 0.8365, 0.5038, 0.5982], ["C", 0.0034, 0.836, 0.6], ["C", 0.9995, 0.3337, 0.5988], ["Si", 0.1667, 0.6669, 0.5562], ["Si", 0.3334, 0.0005, 0.5552], ["Si", 0.1671, 0.167, 0.5556], ["Si", 0.3342, 0.5007, 0.5553], ["Si", 0.5003, 0.8342, 0.5556], ["Si", 0.5001, 0.3339, 0.5555], ["Si", 0.6662, 0.6663, 0.5564], ["Si", 0.8335, 0.0002, 0.5563], ["Si", 0.6669, 0.1669, 0.5549], ["Si", 0.8342, 0.501, 0.5559], ["Si", 0.0006, 0.8337, 0.5567], ["Si", 0.9994, 0.3333, 0.5561], ["C", 0.1667, 0.5, 0.5418], ["C", 0.3333, 0.8333, 0.5418], ["C", 0.1667, 1.0, 0.5418], ["C", 0.3333, 0.3333, 0.5418], ["C", 0.5, 0.6667, 0.5418], ["C", 0.5, 0.1667, 0.5418], ["C", 0.6667, 0.5, 0.5418], ["C", 0.8333, 0.8333, 0.5418], ["C", 0.6667, 1.0, 0.5418], ["C", 0.8333, 0.3333, 0.5418], ["C", 0.0, 0.6667, 0.5418], ["C", 0.0, 0.1667, 0.5418], ["Si", 0.1667, 0.5, 0.4996], ["Si", 0.3333, 0.8333, 0.4996], ["Si", 0.1667, 1.0, 0.4996], ["Si", 0.3333, 0.3333, 0.4996], ["Si", 0.5, 0.6667, 0.4996], ["Si", 0.5, 0.1667, 0.4996], ["Si", 0.6667, 0.5, 0.4996], ["Si", 0.8333, 0.8333, 0.4996], ["Si", 0.6667, 1.0, 0.4996], ["Si", 0.8333, 0.3333, 0.4996], ["Si", 0.0, 0.6667, 0.4996], ["Si", 0.0, 0.1667, 0.4996], ["C", 0.1667, 0.6667, 0.4855], ["C", 0.3333, 0.0, 0.4855], ["C", 0.1667, 0.1667, 0.4855], ["C", 0.3333, 0.5, 0.4855], ["C", 0.5, 0.8333, 0.4855], ["C", 0.5, 0.3333, 0.4855], ["C", 0.6667, 0.6667, 0.4855], ["C", 0.8333, 0.0, 0.4855], ["C", 0.6667, 0.1667, 0.4855], ["C", 0.8333, 0.5, 0.4855], ["C", 0.0, 0.8333, 0.4855], ["C", 0.0, 0.3333, 0.4855], ["Si", 0.1667, 0.6667, 0.4433], ["Si", 0.3333, 0.0, 0.4433], ["Si", 0.1667, 0.1667, 0.4433], ["Si", 0.3333, 0.5, 0.4433], ["Si", 0.5, 0.8333, 0.4433], ["Si", 0.5, 0.3333, 0.4433], ["Si", 0.6667, 0.6667, 0.4433], ["Si", 0.8333, 0.0, 0.4433], ["Si", 0.6667, 0.1667, 0.4433], ["Si", 0.8333, 0.5, 0.4433], ["Si", 0.0, 0.8333, 0.4433], ["Si", 0.0, 0.3333, 0.4433], ["C", 1.0, 0.5, 0.4294], ["C", 0.1667, 0.8333, 0.4294], ["C", 0.0, 0.0, 0.4294], ["C", 0.1667, 0.3333, 0.4294], ["C", 0.3333, 0.6667, 0.4294], ["C", 0.3333, 0.1667, 0.4294], ["C", 0.5, 0.5, 0.4294], ["C", 0.6667, 0.8333, 0.4294], ["C", 0.5, 1.0, 0.4294], ["C", 0.6667, 0.3333, 0.4294], ["C", 0.8333, 0.6667, 0.4294], ["C", 0.8333, 0.1667, 0.4294], ["Si", 1.0, 0.5, 0.3871], ["Si", 0.1667, 0.8333, 0.3871], ["Si", 0.0, 0.0, 0.3871], ["Si", 0.1667, 0.3333, 0.3871], ["Si", 0.3333, 0.6667, 0.3871], ["Si", 0.3333, 0.1667, 0.3871], ["Si", 0.5, 0.5, 0.3871], ["Si", 0.6667, 0.8333, 0.3871], ["Si", 0.5, 1.0, 0.3871], ["Si", 0.6667, 0.3333, 0.3871], ["Si", 0.8333, 0.6667, 0.3871], ["Si", 0.8333, 0.1667, 0.3871], ["C", 0.1667, 0.6667, 0.373], ["C", 0.3333, 0.0, 0.373], ["C", 0.1667, 0.1667, 0.373], ["C", 0.3333, 0.5, 0.373], ["C", 0.5, 0.8333, 0.373], ["C", 0.5, 0.3333, 0.373], ["C", 0.6667, 0.6667, 0.373], ["C", 0.8333, 0.0, 0.373], ["C", 0.6667, 0.1667, 0.373], ["C", 0.8333, 0.5, 0.373], ["C", 0.0, 0.8333, 0.373], ["C", 0.0, 0.3333, 0.373], ["H", 0.1667, 0.6667, 0.3491], ["H", 0.3333, 0.0, 0.3491], ["H", 0.1667, 0.1667, 0.3491], ["H", 0.3333, 0.5, 0.3491], ["H", 0.5, 0.8333, 0.3491], ["H", 0.5, 0.3333, 0.3491], ["H", 0.6667, 0.6667, 0.3491], ["H", 0.8333, 0.0, 0.3491], ["H", 0.6667, 0.1667, 0.3491], ["H", 0.8333, 0.5, 0.3491], ["H", 0.0, 0.8333, 0.3491], ["H", 0.0, 0.3333, 0.3491], ["Si", 0.9986, 0.5008, 0.0016], ["Si", 0.1683, 0.8342, 0.9997], ["Si", 0.0013, 0.999, 1.0], ["Si", 0.17, 0.3368, 0.999], ["Si", 0.3309, 0.6673, 0.0012], ["Si", 0.3296, 0.164, 0.0016], ["Si", 0.5029, 0.5039, 0.0002], ["Si", 0.671, 0.8354, 0.9994], ["Si", 0.5026, 0.0003, 0.9982], ["Si", 0.6674, 0.3333, 0.999], ["Si", 0.8365, 0.6725, 0.0025], ["Si", 0.8372, 0.168, 0.9964], ["C", 0.1657, 0.668, 0.0148], ["C", 0.3365, 0.9995, 0.014], ["C", 0.1647, 0.1679, 0.014], ["C", 0.3348, 0.5016, 0.014], ["C", 0.5021, 0.834, 0.0127], ["C", 0.4999, 0.3334, 0.0132], ["C", 0.6674, 0.6691, 0.015], ["C", 0.8361, 0.0025, 0.0129], ["C", 0.6698, 0.167, 0.0122], ["C", 0.8316, 0.5005, 0.0141], ["C", 0.0047, 0.8369, 0.0151], ["C", 0.0009, 0.3332, 0.013], ["Si", 0.1664, 0.6672, 0.0566], ["Si", 0.3343, 0.9997, 0.0561], ["Si", 0.1657, 0.1668, 0.0563], ["Si", 0.3334, 0.5, 0.0562], ["Si", 0.5007, 0.8338, 0.0558], ["Si", 0.5002, 0.3333, 0.056], ["Si", 0.6664, 0.6673, 0.0566], ["Si", 0.834, 0.0009, 0.0557], ["Si", 0.6674, 0.1666, 0.0553], ["Si", 0.8327, 0.4996, 0.0564], ["Si", 0.0013, 0.8345, 0.0567], ["Si", 0.9998, 0.3325, 0.0557], ["C", 0.1667, 0.5, 0.0702], ["C", 0.3333, 0.8333, 0.0702], ["C", 0.1667, 1.0, 0.0702], ["C", 0.3333, 0.3333, 0.0702], ["C", 0.5, 0.6667, 0.0702], ["C", 0.5, 0.1667, 0.0702], ["C", 0.6667, 0.5, 0.0702], ["C", 0.8333, 0.8333, 0.0702], ["C", 0.6667, 1.0, 0.0702], ["C", 0.8333, 0.3333, 0.0702], ["C", 0.0, 0.6667, 0.0702], ["C", 0.0, 0.1667, 0.0702], ["Si", 0.1667, 0.5, 0.1125], ["Si", 0.3333, 0.8333, 0.1125], ["Si", 0.1667, 1.0, 0.1125], ["Si", 0.3333, 0.3333, 0.1125], ["Si", 0.5, 0.6667, 0.1125], ["Si", 0.5, 0.1667, 0.1125], ["Si", 0.6667, 0.5, 0.1125], ["Si", 0.8333, 0.8333, 0.1125], ["Si", 0.6667, 1.0, 0.1125], ["Si", 0.8333, 0.3333, 0.1125], ["Si", 0.0, 0.6667, 0.1125], ["Si", 0.0, 0.1667, 0.1125], ["C", 0.1667, 0.6667, 0.1265], ["C", 0.3333, 0.0, 0.1265], ["C", 0.1667, 0.1667, 0.1265], ["C", 0.3333, 0.5, 0.1265], ["C", 0.5, 0.8333, 0.1265], ["C", 0.5, 0.3333, 0.1265], ["C", 0.6667, 0.6667, 0.1265], ["C", 0.8333, 0.0, 0.1265], ["C", 0.6667, 0.1667, 0.1265], ["C", 0.8333, 0.5, 0.1265], ["C", 0.0, 0.8333, 0.1265], ["C", 0.0, 0.3333, 0.1265], ["Si", 0.1667, 0.6667, 0.1687], ["Si", 0.3333, 0.0, 0.1687], ["Si", 0.1667, 0.1667, 0.1687], ["Si", 0.3333, 0.5, 0.1687], ["Si", 0.5, 0.8333, 0.1687], ["Si", 0.5, 0.3333, 0.1687], ["Si", 0.6667, 0.6667, 0.1687], ["Si", 0.8333, 0.0, 0.1687], ["Si", 0.6667, 0.1667, 0.1687], ["Si", 0.8333, 0.5, 0.1687], ["Si", 0.0, 0.8333, 0.1687], ["Si", 0.0, 0.3333, 0.1687], ["C", 1.0, 0.5, 0.1826], ["C", 0.1667, 0.8333, 0.1826], ["C", 0.0, 0.0, 0.1826], ["C", 0.1667, 0.3333, 0.1826], ["C", 0.3333, 0.6667, 0.1826], ["C", 0.3333, 0.1667, 0.1826], ["C", 0.5, 0.5, 0.1826], ["C", 0.6667, 0.8333, 0.1826], ["C", 0.5, 1.0, 0.1826], ["C", 0.6667, 0.3333, 0.1826], ["C", 0.8333, 0.6667, 0.1826], ["C", 0.8333, 0.1667, 0.1826], ["Si", 1.0, 0.5, 0.2249], ["Si", 0.1667, 0.8333, 0.2249], ["Si", 0.0, 0.0, 0.2249], ["Si", 0.1667, 0.3333, 0.2249], ["Si", 0.3333, 0.6667, 0.2249], ["Si", 0.3333, 0.1667, 0.2249], ["Si", 0.5, 0.5, 0.2249], ["Si", 0.6667, 0.8333, 0.2249], ["Si", 0.5, 1.0, 0.2249], ["Si", 0.6667, 0.3333, 0.2249], ["Si", 0.8333, 0.6667, 0.2249], ["Si", 0.8333, 0.1667, 0.2249], ["C", 0.1667, 0.6667, 0.239], ["C", 0.3333, 0.0, 0.239], ["C", 0.1667, 0.1667, 0.239], ["C", 0.3333, 0.5, 0.239], ["C", 0.5, 0.8333, 0.239], ["C", 0.5, 0.3333, 0.239], ["C", 0.6667, 0.6667, 0.239], ["C", 0.8333, 0.0, 0.239], ["C", 0.6667, 0.1667, 0.239], ["C", 0.8333, 0.5, 0.239], ["C", 0.0, 0.8333, 0.239], ["C", 0.0, 0.3333, 0.239], ["H", 0.1667, 0.6667, 0.2629], ["H", 0.3333, 0.0, 0.2629], ["H", 0.1667, 0.1667, 0.2629], ["H", 0.3333, 0.5, 0.2629], ["H", 0.5, 0.8333, 0.2629], ["H", 0.5, 0.3333, 0.2629], ["H", 0.6667, 0.6667, 0.2629], ["H", 0.8333, 0.0, 0.2629], ["H", 0.6667, 0.1667, 0.2629], ["H", 0.8333, 0.5, 0.2629], ["H", 0.0, 0.8333, 0.2629], ["H", 0.0, 0.3333, 0.2629], ["O", 0.4996, 0.2007, 0.7442], ["Y", 0.002, 0.2933, 0.6784], ["Y", 0.1658, 0.4097, 0.8622], ["Y", 0.7275, 0.5543, 0.8081], ["Y", 0.5095, 0.4363, 0.7367], ["O", 0.5063, 0.0303, 0.6475], ["O", 0.1997, 0.0355, 0.9179], ["O", 0.2634, 0.132, 0.8597], ["Y", 0.5666, 0.744, 0.8577], ["O", 0.0087, 0.8182, 0.7003], ["O", 0.1862, 0.3577, 0.6468], ["Be", 0.3994, 0.3159, 0.6661], ["O", 0.0048, 0.0126, 0.8764], ["O", 0.4371, 0.0046, 0.8908], ["Y", 0.3493, 0.9959, 0.8393], ["Be", 0.7241, 0.3051, 0.8289], ["Be", 0.6907, 0.0514, 0.8453], ["O", 0.0948, 0.2435, 0.7567], ["O", 0.8448, 0.169, 0.9594], ["Y", 0.4497, 0.3473, 0.8672], ["O", 0.3772, 0.1032, 0.7969], ["O", 0.693, 0.8458, 0.9625], ["O", 0.0698, 0.9764, 0.8179], ["O", 0.3016, 0.14, 0.9656], ["O", 0.3513, 0.0117, 0.6976], ["Be", 0.6525, 0.1738, 0.662], ["O", 0.4739, 0.8058, 0.6977], ["O", 0.3066, 0.6588, 0.9646], ["O", 0.1436, 0.9913, 0.752], ["O", 0.9376, 0.4013, 0.7104], ["O", 0.94, 0.71, 0.7913], ["Y", 0.1669, 0.0627, 0.7059], ["O", 0.6449, 0.2127, 0.6959], ["Be", 0.16, 0.0047, 0.8839], ["O", 0.4266, 0.3526, 0.7831], ["O", 0.8685, 0.5412, 0.9057], ["O", 0.2047, 0.6301, 0.8552], ["O", 0.6684, 0.3365, 0.9621], ["Y", 0.6399, 0.9635, 0.9254], ["Y", 0.8809, 0.7273, 0.7431], ["Be", 0.0984, 0.085, 0.8447], ["O", 0.9703, 0.2293, 0.8949], ["Y", 0.2396, 0.7394, 0.69], ["Be", 0.5815, 0.1495, 0.8814], ["Be", 0.5086, 0.7829, 0.6666], ["O", 0.6965, 0.6356, 0.8522], ["Y", 0.8163, 0.4789, 0.6799], ["O", 0.2147, 0.505, 0.6934], ["O", 0.2726, 0.3622, 0.899], ["Y", 0.4011, 0.5379, 0.7966], ["O", 0.0043, 0.9831, 0.962], ["O", 0.5325, 0.9429, 0.835], ["Y", 0.3203, 0.933, 0.7605], ["Y", 0.0648, 0.5949, 0.8122], ["O", 0.505, 0.9113, 0.7721], ["O", 0.6514, 0.8293, 0.6492], ["O", 0.6672, 0.3234, 0.6463], ["Be", 0.8268, 0.821, 0.9493], ["O", 0.5774, 0.2322, 0.8532], ["O", 0.2182, 0.8649, 0.6489], ["O", 0.7579, 0.8136, 0.721], ["O", 0.3461, 0.1652, 0.648], ["Be", 0.1518, 0.5883, 0.9506], ["Y", 0.461, 0.1518, 0.9326], ["Be", 0.2904, 0.504, 0.6645], ["Y", 0.8958, 0.726, 0.879], ["O", 0.1361, 0.8511, 0.872], ["O", 0.1819, 0.3453, 0.9621], ["O", 0.5108, 0.5162, 0.9636], ["O", 0.0143, 0.025, 0.6491], ["O", 0.8222, 0.6602, 0.65], ["O", 0.4664, 0.4679, 0.6495], ["Y", 0.1057, 0.1808, 0.9263], ["Y", 0.2003, 0.1564, 0.787], ["O", 0.0015, 0.5016, 0.6499], ["O", 0.3912, 0.5636, 0.7471], ["O", 0.369, 0.2938, 0.6992], ["O", 0.2061, 0.8292, 0.8042], ["O", 0.2022, 0.7177, 0.7372], ["Y", 0.2574, 0.7588, 0.8943], ["Y", 0.8931, 0.3597, 0.9237], ["O", 0.1779, 0.4776, 0.7993], ["O", 0.5621, 0.7538, 0.8084], ["O", 0.9798, 0.1093, 0.7055], ["O", 0.7881, 0.7671, 0.9161], ["Be", 0.0691, 0.8495, 0.8035], ["O", 0.8379, 0.6948, 0.9668], ["Y", 0.8479, 0.8572, 0.6775], ["O", 0.0974, 0.2221, 0.8296], ["Be", 0.9521, 0.1435, 0.7381], ["O", 0.5197, 0.3561, 0.9109], ["O", 0.1688, 0.8429, 0.963], ["O", 0.8553, 0.4772, 0.8344], ["Be", 0.4937, 0.1502, 0.7105], ["O", 0.7396, 0.5037, 0.723], ["Be", 0.5342, 0.8796, 0.8036], ["Y", 0.6999, 0.5287, 0.9344], ["Y", 0.9516, 0.2513, 0.7954], ["O", 0.4687, 0.7456, 0.9038], ["O", 0.8039, 0.1716, 0.6488], ["Be", 0.1617, 0.9776, 0.9512], ["O", 0.3582, 0.6668, 0.6483], ["O", 0.1544, 0.5465, 0.9179], ["O", 0.6595, 0.6225, 0.7674], ["O", 0.6791, 0.1856, 0.909], ["Be", 0.9021, 0.078, 0.8783], ["Y", 0.3667, 0.5374, 0.9316], ["Be", 0.5002, 0.2442, 0.783], ["O", 0.6603, 0.3246, 0.7943], ["Be", 0.3567, 0.0198, 0.6612], ["O", 0.8188, 0.1301, 0.7543], ["Y", 0.5675, 0.7912, 0.7415], ["Y", 0.149, 0.4907, 0.743], ["O", 0.397, 0.504, 0.8466], ["Y", 0.7546, 0.2967, 0.7447], ["O", 0.0027, 0.5062, 0.9649], ["O", 0.7368, 0.9849, 0.8721], ["O", 0.9494, 0.4333, 0.7725], ["O", 0.7865, 0.1932, 0.8296], ["O", 0.5085, 0.0, 0.961]]}, "structure_after_r2scan": {"lattice_angstrom": [[9.228, 5.328, 0.0], [-9.228, 5.328, 0.0], [0.0, 0.0, 44.777]], "sites_fractional": [["Si", 0.0007, 0.5008, 0.6135], ["Si", 0.173, 0.8366, 0.613], ["Si", 0.0034, 0.0041, 0.6134], ["Si", 0.1682, 0.3348, 0.6103], ["Si", 0.3358, 0.6662, 0.6108], ["Si", 0.3342, 0.1655, 0.611], ["Si", 0.4938, 0.4933, 0.6134], ["Si", 0.6632, 0.8317, 0.6121], ["Si", 0.5006, 0.0046, 0.6106], ["Si", 0.6669, 0.3328, 0.6108], ["Si", 0.8306, 0.6647, 0.6134], ["Si", 0.8264, 0.165, 0.6122], ["C", 0.1679, 0.6668, 0.5991], ["C", 0.3335, 0.0008, 0.5968], ["C", 0.1683, 0.1677, 0.5979], ["C", 0.3343, 0.5007, 0.597], ["C", 0.4996, 0.8356, 0.598], ["C", 0.5001, 0.3331, 0.5979], ["C", 0.6628, 0.6638, 0.5993], ["C", 0.8323, 0.9993, 0.5992], ["C", 0.6658, 0.1671, 0.5964], ["C", 0.8346, 0.5012, 0.5985], ["C", 0.0013, 0.8336, 0.6], ["C", 0.9977, 0.3318, 0.5988], ["Si", 0.1665, 0.6665, 0.5562], ["Si", 0.3332, 0.0001, 0.5553], ["Si", 0.1668, 0.1664, 0.5558], ["Si", 0.3339, 0.5002, 0.5554], ["Si", 0.5, 0.8338, 0.5557], ["Si", 0.5, 0.3336, 0.5558], ["Si", 0.6655, 0.6655, 0.5565], ["Si", 0.8332, 0.9998, 0.5564], ["Si", 0.6665, 0.1666, 0.5551], ["Si", 0.8339, 0.5004, 0.5561], ["Si", 0.0003, 0.8332, 0.5568], ["Si", 0.999, 0.3329, 0.5562], ["C", 0.1667, 0.5, 0.5418], ["C", 0.3333, 0.8333, 0.5418], ["C", 0.1667, 1.0, 0.5418], ["C", 0.3333, 0.3333, 0.5418], ["C", 0.5, 0.6667, 0.5418], ["C", 0.5, 0.1667, 0.5418], ["C", 0.6667, 0.5, 0.5418], ["C", 0.8333, 0.8333, 0.5418], ["C", 0.6667, 1.0, 0.5418], ["C", 0.8333, 0.3333, 0.5418], ["C", 0.0, 0.6667, 0.5418], ["C", 0.0, 0.1667, 0.5418], ["Si", 0.1667, 0.5, 0.4996], ["Si", 0.3333, 0.8333, 0.4996], ["Si", 0.1667, 1.0, 0.4996], ["Si", 0.3333, 0.3333, 0.4996], ["Si", 0.5, 0.6667, 0.4996], ["Si", 0.5, 0.1667, 0.4996], ["Si", 0.6667, 0.5, 0.4996], ["Si", 0.8333, 0.8333, 0.4996], ["Si", 0.6667, 1.0, 0.4996], ["Si", 0.8333, 0.3333, 0.4996], ["Si", 0.0, 0.6667, 0.4996], ["Si", 0.0, 0.1667, 0.4996], ["C", 0.1667, 0.6667, 0.4855], ["C", 0.3333, 0.0, 0.4855], ["C", 0.1667, 0.1667, 0.4855], ["C", 0.3333, 0.5, 0.4855], ["C", 0.5, 0.8333, 0.4855], ["C", 0.5, 0.3333, 0.4855], ["C", 0.6667, 0.6667, 0.4855], ["C", 0.8333, 0.0, 0.4855], ["C", 0.6667, 0.1667, 0.4855], ["C", 0.8333, 0.5, 0.4855], ["C", 0.0, 0.8333, 0.4855], ["C", 0.0, 0.3333, 0.4855], ["Si", 0.1667, 0.6667, 0.4433], ["Si", 0.3333, 0.0, 0.4433], ["Si", 0.1667, 0.1667, 0.4433], ["Si", 0.3333, 0.5, 0.4433], ["Si", 0.5, 0.8333, 0.4433], ["Si", 0.5, 0.3333, 0.4433], ["Si", 0.6667, 0.6667, 0.4433], ["Si", 0.8333, 0.0, 0.4433], ["Si", 0.6667, 0.1667, 0.4433], ["Si", 0.8333, 0.5, 0.4433], ["Si", 0.0, 0.8333, 0.4433], ["Si", 0.0, 0.3333, 0.4433], ["C", 1.0, 0.5, 0.4294], ["C", 0.1667, 0.8333, 0.4294], ["C", 0.0, 0.0, 0.4294], ["C", 0.1667, 0.3333, 0.4294], ["C", 0.3333, 0.6667, 0.4294], ["C", 0.3333, 0.1667, 0.4294], ["C", 0.5, 0.5, 0.4294], ["C", 0.6667, 0.8333, 0.4294], ["C", 0.5, 1.0, 0.4294], ["C", 0.6667, 0.3333, 0.4294], ["C", 0.8333, 0.6667, 0.4294], ["C", 0.8333, 0.1667, 0.4294], ["Si", 1.0, 0.5, 0.3871], ["Si", 0.1667, 0.8333, 0.3871], ["Si", 0.0, 0.0, 0.3871], ["Si", 0.1667, 0.3333, 0.3871], ["Si", 0.3333, 0.6667, 0.3871], ["Si", 0.3333, 0.1667, 0.3871], ["Si", 0.5, 0.5, 0.3871], ["Si", 0.6667, 0.8333, 0.3871], ["Si", 0.5, 1.0, 0.3871], ["Si", 0.6667, 0.3333, 0.3871], ["Si", 0.8333, 0.6667, 0.3871], ["Si", 0.8333, 0.1667, 0.3871], ["C", 0.1667, 0.6667, 0.373], ["C", 0.3333, 0.0, 0.373], ["C", 0.1667, 0.1667, 0.373], ["C", 0.3333, 0.5, 0.373], ["C", 0.5, 0.8333, 0.373], ["C", 0.5, 0.3333, 0.373], ["C", 0.6667, 0.6667, 0.373], ["C", 0.8333, 0.0, 0.373], ["C", 0.6667, 0.1667, 0.373], ["C", 0.8333, 0.5, 0.373], ["C", 0.0, 0.8333, 0.373], ["C", 0.0, 0.3333, 0.373], ["H", 0.1667, 0.6667, 0.3491], ["H", 0.3333, 0.0, 0.3491], ["H", 0.1667, 0.1667, 0.3491], ["H", 0.3333, 0.5, 0.3491], ["H", 0.5, 0.8333, 0.3491], ["H", 0.5, 0.3333, 0.3491], ["H", 0.6667, 0.6667, 0.3491], ["H", 0.8333, 0.0, 0.3491], ["H", 0.6667, 0.1667, 0.3491], ["H", 0.8333, 0.5, 0.3491], ["H", 0.0, 0.8333, 0.3491], ["H", 0.0, 0.3333, 0.3491], ["Si", 0.9971, 0.4988, 0.0014], ["Si", 0.167, 0.8327, 0.9997], ["Si", 0.9994, 0.9966, 0.0002], ["Si", 0.1683, 0.334, 0.9993], ["Si", 0.3289, 0.6642, 0.0007], ["Si", 0.3282, 0.1624, 0.0015], ["Si", 0.5017, 0.5022, 0.0004], ["Si", 0.6694, 0.8336, 0.9994], ["Si", 0.5009, 0.9982, 0.9984], ["Si", 0.6658, 0.3309, 0.9991], ["Si", 0.8349, 0.6705, 0.0025], ["Si", 0.8361, 0.1664, 0.9967], ["C", 0.1647, 0.6663, 0.0145], ["C", 0.3355, 0.9984, 0.0141], ["C", 0.1634, 0.1658, 0.0142], ["C", 0.3335, 0.4998, 0.014], ["C", 0.4999, 0.8315, 0.0125], ["C", 0.4987, 0.3318, 0.0132], ["C", 0.6663, 0.6678, 0.015], ["C", 0.8345, 0.0007, 0.0131], ["C", 0.6685, 0.1652, 0.0124], ["C", 0.8306, 0.499, 0.014], ["C", 0.0029, 0.8346, 0.0152], ["C", 0.0, 0.332, 0.0132], ["Si", 0.1663, 0.667, 0.0564], ["Si", 0.3341, 0.9994, 0.0561], ["Si", 0.1654, 0.1664, 0.0563], ["Si", 0.3332, 0.4997, 0.0561], ["Si", 0.5001, 0.833, 0.0556], ["Si", 0.4999, 0.3329, 0.0559], ["Si", 0.6662, 0.6671, 0.0566], ["Si", 0.8337, 0.0005, 0.0557], ["Si", 0.6672, 0.1663, 0.0553], ["Si", 0.8325, 0.4994, 0.0563], ["Si", 0.0009, 0.834, 0.0567], ["Si", 0.9997, 0.3322, 0.0557], ["C", 0.1667, 0.5, 0.0702], ["C", 0.3333, 0.8333, 0.0702], ["C", 0.1667, 1.0, 0.0702], ["C", 0.3333, 0.3333, 0.0702], ["C", 0.5, 0.6667, 0.0702], ["C", 0.5, 0.1667, 0.0702], ["C", 0.6667, 0.5, 0.0702], ["C", 0.8333, 0.8333, 0.0702], ["C", 0.6667, 1.0, 0.0702], ["C", 0.8333, 0.3333, 0.0702], ["C", 0.0, 0.6667, 0.0702], ["C", 0.0, 0.1667, 0.0702], ["Si", 0.1667, 0.5, 0.1125], ["Si", 0.3333, 0.8333, 0.1125], ["Si", 0.1667, 1.0, 0.1125], ["Si", 0.3333, 0.3333, 0.1125], ["Si", 0.5, 0.6667, 0.1125], ["Si", 0.5, 0.1667, 0.1125], ["Si", 0.6667, 0.5, 0.1125], ["Si", 0.8333, 0.8333, 0.1125], ["Si", 0.6667, 1.0, 0.1125], ["Si", 0.8333, 0.3333, 0.1125], ["Si", 0.0, 0.6667, 0.1125], ["Si", 0.0, 0.1667, 0.1125], ["C", 0.1667, 0.6667, 0.1265], ["C", 0.3333, 0.0, 0.1265], ["C", 0.1667, 0.1667, 0.1265], ["C", 0.3333, 0.5, 0.1265], ["C", 0.5, 0.8333, 0.1265], ["C", 0.5, 0.3333, 0.1265], ["C", 0.6667, 0.6667, 0.1265], ["C", 0.8333, 0.0, 0.1265], ["C", 0.6667, 0.1667, 0.1265], ["C", 0.8333, 0.5, 0.1265], ["C", 0.0, 0.8333, 0.1265], ["C", 0.0, 0.3333, 0.1265], ["Si", 0.1667, 0.6667, 0.1687], ["Si", 0.3333, 0.0, 0.1687], ["Si", 0.1667, 0.1667, 0.1687], ["Si", 0.3333, 0.5, 0.1687], ["Si", 0.5, 0.8333, 0.1687], ["Si", 0.5, 0.3333, 0.1687], ["Si", 0.6667, 0.6667, 0.1687], ["Si", 0.8333, 0.0, 0.1687], ["Si", 0.6667, 0.1667, 0.1687], ["Si", 0.8333, 0.5, 0.1687], ["Si", 0.0, 0.8333, 0.1687], ["Si", 0.0, 0.3333, 0.1687], ["C", 1.0, 0.5, 0.1826], ["C", 0.1667, 0.8333, 0.1826], ["C", 0.0, 0.0, 0.1826], ["C", 0.1667, 0.3333, 0.1826], ["C", 0.3333, 0.6667, 0.1826], ["C", 0.3333, 0.1667, 0.1826], ["C", 0.5, 0.5, 0.1826], ["C", 0.6667, 0.8333, 0.1826], ["C", 0.5, 1.0, 0.1826], ["C", 0.6667, 0.3333, 0.1826], ["C", 0.8333, 0.6667, 0.1826], ["C", 0.8333, 0.1667, 0.1826], ["Si", 1.0, 0.5, 0.2249], ["Si", 0.1667, 0.8333, 0.2249], ["Si", 0.0, 0.0, 0.2249], ["Si", 0.1667, 0.3333, 0.2249], ["Si", 0.3333, 0.6667, 0.2249], ["Si", 0.3333, 0.1667, 0.2249], ["Si", 0.5, 0.5, 0.2249], ["Si", 0.6667, 0.8333, 0.2249], ["Si", 0.5, 1.0, 0.2249], ["Si", 0.6667, 0.3333, 0.2249], ["Si", 0.8333, 0.6667, 0.2249], ["Si", 0.8333, 0.1667, 0.2249], ["C", 0.1667, 0.6667, 0.239], ["C", 0.3333, 0.0, 0.239], ["C", 0.1667, 0.1667, 0.239], ["C", 0.3333, 0.5, 0.239], ["C", 0.5, 0.8333, 0.239], ["C", 0.5, 0.3333, 0.239], ["C", 0.6667, 0.6667, 0.239], ["C", 0.8333, 0.0, 0.239], ["C", 0.6667, 0.1667, 0.239], ["C", 0.8333, 0.5, 0.239], ["C", 0.0, 0.8333, 0.239], ["C", 0.0, 0.3333, 0.239], ["H", 0.1667, 0.6667, 0.2629], ["H", 0.3333, 0.0, 0.2629], ["H", 0.1667, 0.1667, 0.2629], ["H", 0.3333, 0.5, 0.2629], ["H", 0.5, 0.8333, 0.2629], ["H", 0.5, 0.3333, 0.2629], ["H", 0.6667, 0.6667, 0.2629], ["H", 0.8333, 0.0, 0.2629], ["H", 0.6667, 0.1667, 0.2629], ["H", 0.8333, 0.5, 0.2629], ["H", 0.0, 0.8333, 0.2629], ["H", 0.0, 0.3333, 0.2629], ["O", 0.491, 0.1853, 0.7442], ["Y", 0.9988, 0.2827, 0.6781], ["Y", 0.1542, 0.392, 0.8614], ["Y", 0.7155, 0.5384, 0.808], ["Y", 0.501, 0.4214, 0.7368], ["O", 0.5035, 0.0253, 0.6476], ["O", 0.1936, 0.0302, 0.918], ["O", 0.2525, 0.1155, 0.8591], ["Y", 0.5565, 0.7283, 0.8574], ["O", 0.9972, 0.8011, 0.7], ["O", 0.1818, 0.3508, 0.6467], ["Be", 0.3924, 0.308, 0.6662], ["O", 0.9943, 0.9957, 0.876], ["O", 0.4291, 0.9882, 0.8917], ["Y", 0.3385, 0.9795, 0.8392], ["Be", 0.7118, 0.2882, 0.8287], ["Be", 0.6796, 0.0349, 0.8451], ["O", 0.0882, 0.2323, 0.7572], ["O", 0.8448, 0.167, 0.9597], ["Y", 0.4379, 0.3306, 0.8675], ["O", 0.3668, 0.0866, 0.7967], ["O", 0.6899, 0.8423, 0.9624], ["O", 0.0576, 0.9567, 0.8176], ["O", 0.2993, 0.1378, 0.9656], ["O", 0.3453, 0.9997, 0.6976], ["Be", 0.6498, 0.1676, 0.6623], ["O", 0.4694, 0.7937, 0.6977], ["O", 0.303, 0.6494, 0.964], ["O", 0.1345, 0.9768, 0.7516], ["O", 0.9334, 0.3913, 0.7098], ["O", 0.9283, 0.6925, 0.7912], ["Y", 0.1591, 0.0478, 0.7051], ["O", 0.6385, 0.1955, 0.6964], ["Be", 0.1511, 0.9925, 0.8843], ["O", 0.4175, 0.3367, 0.7832], ["O", 0.8635, 0.5325, 0.9061], ["O", 0.1928, 0.6135, 0.8555], ["O", 0.6656, 0.3315, 0.9621], ["Y", 0.6263, 0.9494, 0.925], ["Y", 0.8707, 0.7138, 0.743], ["Be", 0.0856, 0.0652, 0.8444], ["O", 0.9582, 0.2122, 0.8949], ["Y", 0.2346, 0.7273, 0.6888], ["Be", 0.571, 0.1322, 0.8816], ["Be", 0.5045, 0.7763, 0.6662], ["O", 0.689, 0.6238, 0.8521], ["Y", 0.8198, 0.481, 0.6797], ["O", 0.2118, 0.4953, 0.6932], ["O", 0.2611, 0.3454, 0.8985], ["Y", 0.3855, 0.5182, 0.7969], ["O", 0.002, 0.9803, 0.9623], ["O", 0.5213, 0.9256, 0.8349], ["Y", 0.3112, 0.9182, 0.7601], ["Y", 0.0523, 0.5786, 0.8127], ["O", 0.495, 0.8964, 0.7722], ["O", 0.648, 0.8251, 0.6491], ["O", 0.6672, 0.3205, 0.6472], ["Be", 0.818, 0.812, 0.9493], ["O", 0.5648, 0.2137, 0.8534], ["O", 0.2146, 0.8595, 0.6489], ["O", 0.7491, 0.801, 0.721], ["O", 0.3424, 0.1589, 0.6483], ["Be", 0.1474, 0.5716, 0.9505], ["Y", 0.4544, 0.1436, 0.9328], ["Be", 0.2893, 0.496, 0.664], ["Y", 0.8877, 0.7153, 0.8791], ["O", 0.1288, 0.8381, 0.8731], ["O", 0.1787, 0.3393, 0.9623], ["O", 0.5091, 0.5134, 0.9639], ["O", 0.0093, 0.0186, 0.6496], ["O", 0.8178, 0.6562, 0.6499], ["O", 0.4593, 0.4624, 0.65], ["Y", 0.0947, 0.1713, 0.927], ["Y", 0.1901, 0.1397, 0.7872], ["O", 0.0039, 0.5022, 0.6502], ["O", 0.3807, 0.5481, 0.7477], ["O", 0.3579, 0.2828, 0.6992], ["O", 0.1957, 0.8119, 0.8037], ["O", 0.1959, 0.7052, 0.7361], ["Y", 0.2463, 0.7408, 0.8947], ["Y", 0.8838, 0.3474, 0.9243], ["O", 0.1626, 0.4566, 0.8023], ["O", 0.5472, 0.7345, 0.808], ["O", 0.9752, 0.0979, 0.7058], ["O", 0.781, 0.7584, 0.916], ["Be", 0.059, 0.832, 0.8028], ["O", 0.8341, 0.6901, 0.9666], ["Y", 0.8399, 0.8499, 0.6776], ["O", 0.0842, 0.2013, 0.8293], ["Be", 0.9472, 0.1319, 0.7382], ["O", 0.5107, 0.3506, 0.9115], ["O", 0.1669, 0.8423, 0.9632], ["O", 0.842, 0.46, 0.8343], ["Be", 0.4883, 0.1331, 0.7108], ["O", 0.7324, 0.4892, 0.7229], ["Be", 0.5222, 0.8625, 0.8035], ["Y", 0.6953, 0.5215, 0.9348], ["Y", 0.9408, 0.2367, 0.7953], ["O", 0.4598, 0.7295, 0.9035], ["O", 0.8021, 0.1674, 0.6489], ["Be", 0.1572, 0.9743, 0.9514], ["O", 0.3544, 0.661, 0.6483], ["O", 0.1465, 0.528, 0.9179], ["O", 0.6501, 0.6079, 0.767], ["O", 0.6693, 0.1737, 0.9092], ["Be", 0.8921, 0.0621, 0.8781], ["Y", 0.3611, 0.5214, 0.9313], ["Be", 0.4907, 0.2269, 0.7826], ["O", 0.6504, 0.3079, 0.7941], ["Be", 0.3535, 0.0124, 0.6611], ["O", 0.8126, 0.1178, 0.754], ["Y", 0.5585, 0.7755, 0.7419], ["Y", 0.141, 0.4783, 0.7419], ["O", 0.3882, 0.4871, 0.8466], ["Y", 0.7483, 0.2852, 0.7439], ["O", 0.9989, 0.5007, 0.9648], ["O", 0.7262, 0.9699, 0.872], ["O", 0.944, 0.4211, 0.772], ["O", 0.7758, 0.1773, 0.8297], ["O", 0.5052, 0.9961, 0.9613]]}, "definitions": "The barrier for holes is the channel's valence edge less the insulator's, and that for electrons is the insulator's conduction edge less the channel's. By our own rule, the glass's valence edge passes over one filled level for every 20 anions, which in oxides usually puts it 0.2 to 0.7 eV under the highest, and with nitrogen can put it further. Its conduction edge passes over up to as many empty levels that are spread over fewer than ten atoms.", "run_times": ["r²SCAN and HSE06 on the channel's crystal (8 atoms): 8 s on 16 vCPUs (Intel Xeon).", "melt, quench and vibrations of the glass with PET-MAD, 6 runs (115 atoms): 3,031 to 3,134 s each on 4 vCPUs (AMD EPYC).", "r²SCAN relaxation of the glass in the DFT code, 6 runs (115 atoms): 94 to 575 s each on 16 vCPUs (AMD EPYC, Intel Xeon).", "levels of the glass in the DFT code, once with HSE06 and twice with dielectric-dependent PBE0, 6 runs (115 atoms): 187 to 398 s each on 16 vCPUs (AMD EPYC, Intel Xeon).", "melt and quench of the insulator on the channel with PET-MAD, 10 runs (288 atoms): 1,292 to 1,453 s each on 16 vCPUs (AMD EPYC).", "r²SCAN relaxation of the stack in the DFT code, 10 runs (384 atoms): 133 to 909 s each on 16 vCPUs (AMD EPYC, Intel Xeon)."]}